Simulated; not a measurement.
{"formula": "Sr2B2O5", "space_group": "P2_1/c", "property": "Seebeck coefficient against doping and temperature", "of": {"carriers": "electrons"}, "method": {"name": "Boltzmann equation at a constant relaxation time, on r²SCAN's bands with spin–orbit coupling", "program": "The DFT code and BoltzTraP2 26.3.1", "known_error": "In our only tests with gaps over 1 eV in r²SCAN, on three oxides and TiCoSb, whose gaps reach 2.2 eV, it fell short of all 14 measured coefficients, typically by a third. Our checks add no k-points between the lines that a note describes, so a value can occasionally be off by several times what they show, above all where many bands cross near an edge, as in a supercell."}, "notes": ["Each mass is that of one parabolic band with as many electrons and the same conductivity or Seebeck coefficient.", "The values without an axis are for grains of all orientations side by side. In so low a symmetry the axes are the conductivity's principal ones, which are found anew at each doping and temperature.", "While one sign of carrier conducts, the coefficient depends on how the relaxation time changes with energy, and not on its length. The second set of values has scattering in proportion to the density of states, which in doped crystals missed measurements by more, nearly always falling short, and sometimes had the wrong sign.", "The highest power factor is sought among the dopings of 10¹⁷ to 10²¹ per cm³ that give the coefficient the carriers' own sign, and leave the Fermi level within 0.5 eV of the gap.", "Doping only moves the Fermi level in the static crystal's bands, which is crude at 10²¹ per cm³. Phonon drag and polarons are left out, and whether the crystal can be so doped or so heated isn't calculated.", "The remaining notes are on the crystal's structure and ground state.", "The gap in r²SCAN is typically 20 to 30% too narrow, by our tests."], "caution": "Some of these results are doubtful; see the notes after them.", "values": {"net_doping_per_cm3": [1e+18, 1e+19, 1e+20, 1e+21], "seebeck_coefficient_microvolt_per_K": {"300 K": [-405, -214, -69, null], "600 K": [-496, -300, -126, null], "900 K": [-549, -352, -167, null]}, "seebeck_coefficient_with_scattering_by_density_of_states_microvolt_per_K": {"300 K": [-361, -174, -45, null], "600 K": [-448, -254, -89, null], "900 K": [-499, -303, -124, null]}, "seebeck_coefficient_by_axis_microvolt_per_K": {"best conducting": {"300 K": [-406, -215, -69, null], "600 K": [-496, -300, -126, null], "900 K": [-549, -352, -167, null]}, "second": {"300 K": [-405, -214, -69, null], "600 K": [-495, -300, -125, null], "900 K": [-548, -351, -167, null]}, "third": {"300 K": [-405, -214, -69, null], "600 K": [-496, -300, -126, null], "900 K": [-549, -352, -168, null]}}, "conductivity_over_relaxation_time_1e18_per_ohm_m_s": {"300 K": [0.055, 0.55, 5.3, null], "600 K": [0.054, 0.54, 5.2, null], "900 K": [0.052, 0.52, 5.1, null]}, "conductivity_over_relaxation_time_by_axis_1e18_per_ohm_m_s": {"best conducting": {"300 K": [0.063, 0.63, 6.1, null], "600 K": [0.062, 0.62, 6.0, null], "900 K": [0.06, 0.6, 5.8, null]}, "second": {"300 K": [0.054, 0.54, 5.2, null], "600 K": [0.053, 0.53, 5.1, null], "900 K": [0.051, 0.51, 5.0, null]}, "third": {"300 K": [0.048, 0.48, 4.6, null], "600 K": [0.047, 0.47, 4.5, null], "900 K": [0.046, 0.45, 4.4, null]}}, "fermi_level_above_the_conduction_band_bottom_eV": {"300 K": [-0.06, 0.01, 0.15, null], "600 K": [-0.17, -0.04, 0.13, null], "900 K": [-0.3, -0.12, 0.11, null]}, "conductivity_mass_in_electron_masses": {"300 K": [0.51, 0.51, 0.53, null], "600 K": [0.52, 0.53, 0.54, null], "900 K": [0.54, 0.54, 0.55, null]}, "seebeck_mass_in_electron_masses": {"300 K": [0.5, 0.5, 0.51, null], "600 K": [0.51, 0.51, 0.51, null], "900 K": [0.51, 0.51, 0.52, null]}, "highest_power_factor_over_relaxation_time_1e10_W_per_m_K2_s": {"300 K": 3.0, "600 K": 8.2, "900 K": 15}, "doping_at_that_power_factor_per_cm3": {"300 K": 3e+19, "600 K": 9e+19, "900 K": 2e+20}, "seebeck_coefficient_at_that_power_factor_microvolt_per_K": {"300 K": -131, "600 K": -133, "900 K": -138}, "gap_of_these_bands_eV": 4.95}, "structure": {"cell": {"a": 7.768, "b": 5.337, "c": 11.877, "beta": 92.86}, "sites": [["Sr", "4e", 0.1186, 0.0459, 0.368], ["Sr", "4e", 0.376, 0.5883, 0.1604], ["B", "4e", 0.1602, 0.0451, 0.0837], ["B", "4e", 0.34, 0.5695, 0.4046], ["O", "4e", 0.0989, 0.5963, 0.6682], ["O", "4e", 0.1461, 0.2029, 0.5718], ["O", "4e", 0.2521, 0.6044, 0.5055], ["O", "4e", 0.3568, 0.1542, 0.8534], ["O", "4e", 0.3932, 0.7133, 0.8577]], "relaxed_in": "r²SCAN", "starting_structure": "a measured one from the Crystallography Open Database"}, "ground_state": {"method": "r²SCAN", "program": "dft", "energy_above_hull_meV_per_atom": 3, "magnetic_order": "none"}, "notes_on_the_results": {"notes": ["The bands have a gap of 4.95 eV, against a gap of 4.95 eV without spin–orbit coupling.", "Within 0.3 eV of their bottom, the conduction bands have minima at Γ (one valley).", "The sums count the calculated bands' states within 1.2 eV of the band edges, with BoltzTraP2's limit on the Fermi function's argument (fd._FD_XMAX) set to 60. For the second set, our script finds the mean squared velocity at each energy in bins of 0.005 meV, on up to eight randomly shifted k-meshes.", "BoltzTraP2 interpolated the bands from 595 k-points that symmetry leaves distinct, and misses further points near the edges by about 1 meV. The crystal's lattice planes lie up to 11.9 Å apart, so each k-point near a band edge was put on a line of 16 across the zone, at right angles to those planes. As a check, the sums were repeated with lines of half as many, and with a Fourier series that is smoother from one line to the next, each time with other random shifts. That changes the given tables of Seebeck coefficients and conductivities by 1% or less, with a coefficient's size taken as at least 86 μV/K and at most 500.", "A null Seebeck coefficient at one doping is where the Fermi level would lie over 0.5 eV beyond the gap, which wasn't calculated.", "The remaining notes are on the crystal's structure and ground state.", "Learned potentials relaxed some other structures of this formula and put them higher, and DFT didn't calculate them, so one may still be lower."]}, "run_times": {"this_property": ["r²SCAN+SOC single point with band energies, 3 runs (36 atoms, 24 k-points): from 47 s (bands at 28 k-points) to 77 s (bands at 82 k-points) on 16 vCPUs (AMD EPYC), summing to 3.1 min.", "r²SCAN+SOC single point with band energies, 3 runs (36 atoms, 24 k-points, bands at 159 k-points): 2.8 to 8.2 min each on 16 vCPUs (Intel Xeon), summing to 16 min.", "BoltzTraP2, band interpolation and Boltzmann transport, 3 runs (36 atoms, 23 bands): from 34 s to 43 s (both of those: 595 irreducible k-points) on 4 vCPUs (AMD EPYC), summing to 1.9 min.", "BoltzTraP2, band interpolation and search for valleys (36 atoms, 23 bands, 124 irreducible k-points): 3 s on 4 vCPUs (AMD EPYC).", "Together these used 5.4 vCPU-hours."]}}